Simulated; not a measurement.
{"step": "HfCpCl* → HfCl* + (Cp)*", "abbreviations": {"Cp": "cyclopentadienyl, C5H5"}, "face": "HfN(100)", "about": "Part of a network of reactions for the thermal atomic layer deposition of HfN on itself. The slab was cut from the crystal at rev-vdW-DF2's lattice (a = 4.529 Å), and is 6.9 Å thick, with its lowest 50% of atoms held and Hf and N outermost. In rev-vdW-DF2 it had the lowest surface energy of 6 endings with the film's own formula, of 6 low-index faces that aren't polar, each in its smallest cell. In rev-vdW-DF2's tests of this slab with Cl, CO and an adatom, a finer k-mesh than the energies' moved an energy of adsorption by up to 0.02 eV (1.1%), a wider cell (where the site was the same) by 0.01 eV (0.6%), and more held layers by 0.07 eV (3.0%), where the percentages are of those energies' mean size. Its low work function can bring the program's warning of density in the vacuum, but 7.5 Å more vacuum moved the energies of NH₃, NH₂ and Br by at most 0.001 eV (0.1% of their binding). Vibrations are taken on a rigid slab, so by the reduced mass the stretch of a bond to one of its N, other than H's, can be a quarter or more too low.", "method": "Plane-wave PAW DFT in our DFT code. rev-vdW-DF2 made the structures and vibrations, from starts that learned potentials proposed, and r²SCAN+rVV10, optB88-vdW and RPBE are single points on those structures. optB88-vdW is close kin to rev-vdW-DF2, so their agreement shows little, and RPBE has no dispersion, so it binds large fragments too weakly. A star marks what is adsorbed. Each fragment is alone in its cell on a clean face, where a film that grows is crowded and rough. Energies are electronic, with no zero-point energy unless they say so. The slab is Hf40N40, with its lowest 40 atoms held, in a cell of 1.03 nm² by 25 Å, with a dipole correction. Its k-mesh is 2×2 shifted for structures and 3×3 for energies, which are extrapolated from a Gaussian smearing of 0.2 eV. Each energy had a search for lower electronic states. rev-vdW-DF2's also tested for a magnet, and the other methods have spin only where it found one. Wavenumbers are with the slab held still, so by the reduced mass the stretch of a bond to one of its atoms is too low, by up to about half where that atom is much the lighter. Reactants and products are each at their lowest found, and apart, from runs that aren't among those timed here. Atoms count as bonded within 1.22 times the sum of their covalent radii plus 0.1 Å, and hollows of different stacking aren't told apart.", "search": "The learned potential PET-MAD began 32 scans, and refined the lowest, which it also tried at 24 other places. Another learned potential climbed from 32 copies of the lowest tops. DFT tried 3 of the lowest paths, and a lower one may exist. Moves between sites and conformers are taken to be faster than the step. One calculator jumped between all these structures, which is the likely cause of any warning on its trajectory's energy.", "known_errors": ["Against 15 barriers of small molecules on Ru, Rh, Ir and NiAl, derived from measurements (three are those of functionals that match molecular beams, one of them RPBE), the mean absolute error was 0.41 eV (46% of the mean size) in rev-vdW-DF2, 0.50 (55%) in r²SCAN+rVV10, 0.35 (39%) in optB88-vdW and 0.16 (18%) in RPBE. On average rev-vdW-DF2 put the 7 from the gas 0.56 eV (77%) too low, the 5 splittings on the surface 0.29 eV (31%) too low and the 3 recombinations 0.28 eV (22%) too high. In rev-vdW-DF2, 29 differences between them of over 0.2 eV (0.87 on average) were 58% off, and 86% had the right sign. So rev-vdW-DF2 missed our pass mark (0.2 eV and 25%, with differences under 50% off and 85% right in sign). RPBE met it. Trends between faces are barely tested. No measured case had a halogen, a precursor or a large ligand, or was on Mo or a silicide.", "In all 26 whole reactions that were checked against tabulated enthalpies (of metal halides, carbonyls and RuO₄), all four methods put the way from the gaseous precursor to the film too far uphill, by a mean 1.6 to 1.9 eV a molecule (47% to 57% of the mean size). Their spread doesn't show this error, and how it's shared among the steps is unknown.", "A random 162 steps were searched again on PET-MAD alone, about three times as hard and from another seed. In rev-vdW-DF2 its top was over 0.1 eV lower (about 14% of a typical barrier) in 24, and that much higher in 11. Only 10 of the lower ones were converged saddles that lead to the products, and those were at most 0.5 eV lower.", "As a test of the program alone, VASP made r²SCAN+rVV10 single points on the same structures for 1099 steps of smaller fragments without spin. Its barriers differed from our DFT code's by a mean 0.004 eV (0.6% of their mean size), and by at most 0.03."], "outcome": "On the lowest proposed path DFT couldn't converge this step's saddle, so the barrier is only an estimate, which may be too high or too low. The top is no stationary point: DFT relaxed it with its reacting coordinates held where PET-MAD's path was highest, and with springs on any other bond within the adsorbate that was about to part. ", "reaction_energy_eV": {"rev-vdW-DF2": 1.3, "r²SCAN+rVV10": 1.2, "optB88-vdW": 1.18, "RPBE": 1.43, "range": "0.25 eV, 20% of their mean size (0.12 eV without RPBE)", "signs": "agree"}, "in_rev-vdW-DF2": {"apart": {"HfCpCl*": "Hf to 4 Hf and 1 N; C to 1 Hf; Cl to 1 Hf", "HfCl*": "Hf to 4 Hf and 1 N; Cl to 1 Hf", "(Cp)*": "C to 1 Hf (×2)"}, "at_the_top": {"bonds_to_the_slab_Å": {"Hf1–N(s)": [2.15], "Hf1–Hf(s)": [3.12, 3.12, 3.13, 3.13], "C6–Hf(s)": [2.68], "C10–Hf(s)": [2.74]}, "own_bonds_Å": {"C2–C4": 1.41, "C4–C6": 1.43, "C6–C8": 1.42, "C2–C10": 1.44, "C8–C10": 1.42, "Hf1–Cl12": 2.37}, "bader_charge_e": -0.6, "bader_charges_e": {"Hf1": 0.79, "C2": -0.14, "C4": -0.12, "C6": -0.23, "C8": -0.06, "C10": -0.21, "Cl12": -0.69}, "work_function_eV": {"clean": 2.87, "with_it": 4.51}, "d_band_centre_of_the_bonded_atoms_when_clean_eV": 1.44, "moment_of_the_cell_μB": 1.2, "largest_move_of_a_slab_atom_Å": 0.17, "wavenumbers_cm-1": "102i 21 27 51 60 80 84 131 149 185 217 334 583 597 669 700 724 788 806 828 836 983 993 1034 1037 1104 1228 1331 1334 1395 1406 3056 3066 3077 3081 3095", "structure_Å": "Hf1 0.00 0.00 2.06; C2 -3.49 -1.96 2.64; H3 -2.48 -2.34 2.79; C4 -3.86 -0.59 2.63; H5 -3.17 0.25 2.74; C6 -5.29 -0.51 2.63; H7 -5.88 0.39 2.82; C8 -5.79 -1.84 2.70; H9 -6.84 -2.11 2.78; C10 -4.70 -2.74 2.66; H11 -4.75 -3.81 2.87; Cl12 -0.04 -0.21 4.43; Hf(s) 1.04 2.06 -0.05; Hf(s) 2.06 -1.03 -0.06; Hf(s) -2.06 1.01 -0.06; Hf(s) -1.03 -2.05 -0.06; N(s) 0.01 0.00 -0.09; Hf(s) -5.06 -0.02 0.00; Hf(s) -4.06 -3.03 0.00"}}, "run_times": ["a search for a fragment's poses with the learned potential PET-MAD (92 atoms): 488 s on 16 vCPUs (AMD EPYC).", "a search for a step's saddles with the learned potential PET-MAD (92 atoms): 1,941 s on 16 vCPUs (Intel Xeon).", "rev-vdW-DF2 search for a saddle and its ends in our DFT code, with the learned potential PET-MAD choosing the steps, 2 runs (92 atoms): 1,488 to 9,425 s each on 16 vCPUs (Intel Xeon).", "rev-vdW-DF2 relaxation of a slab in our DFT code (80 atoms): 41 s on 16 vCPUs (AMD EPYC).", "rev-vdW-DF2 single point on a slab in our DFT code, with a search for lower electronic states, 3 runs (80 to 92 atoms): 50 to 941 s each on 16 vCPUs (AMD EPYC, Intel Xeon).", "r²SCAN+rVV10 single point on a slab in our DFT code, with a search for lower electronic states, 2 runs (80 to 92 atoms): 185 to 2,038 s each on 16 vCPUs (AMD EPYC, Intel Xeon).", "optB88-vdW single point on a slab in our DFT code, with a search for lower electronic states, 2 runs (80 to 92 atoms): 68 to 359 s each on 16 vCPUs (AMD EPYC).", "RPBE single point on a slab in our DFT code, with a search for lower electronic states, 2 runs (80 to 92 atoms): 60 to 387 s each on 16 vCPUs (AMD EPYC).", "searches for saddles and their ends with a learned potential, and not DFT (92 atoms): 23 s on one shared H100.", "rev-vdW-DF2 force constants of an adsorbate by finite differences in our DFT code, 2 runs (92 atoms): 1,210 to 1,277 s each on 16 vCPUs (AMD EPYC)."]}